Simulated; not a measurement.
{"formula": "WSe2", "space_group": "P6_3/mmc", "property": "relaxed structure and ground state", "method": {"name": "PBE", "program": "dft", "in_general": "The crystal is relaxed with density functional theory in a plane-wave PAW code, using PBE, a GGA functional, with spin. DFT starts from a learned potential's guess (PET-MAD or PET-OMat) where that lies near the starting structure, and from the starting structure too where the guess goes far. A few collinear magnetic orders are tried wherever a moment survives, and the relaxation keeps the starting symmetry unless such an order lowers it. All this is at 0 K, for perfectly ordered crystals, without zero-point energy, spin–orbit coupling, a Hubbard U or long-range dispersion forces."}, "caution": "Some of these results are doubtful; see the notes after them.", "structure": {"cell": {"a": 3.321, "c": 15.251}, "sites": [["W", "2c", "1/3", "2/3", 0.25], ["Se", "4f", "1/3", "2/3", 0.64]], "relaxed_in": "PBE", "starting_structure": "a measured one from the Crystallography Open Database", "before_relaxation": {"space_group": "P6_3/mmc", "cell": {"a": 3.282, "c": 12.96}, "sites": [["W", "2c", "1/3", "2/3", 0.25], ["Se", "4f", "1/3", "2/3", 0.6211]]}}, "values": {"volume_Å3_per_atom": 24.27, "density_g_per_cm3": 7.79, "formation_energy_eV_per_atom": -0.561, "band_gap_eV": 1.47, "least_direct_gap_eV": 1.53, "magnetic_order": "none"}, "measured": ["Measured at an unlisted temperature: a = 3.282 Å and c = 12.960 Å (Schutte et al., Journal of Solid State Chemistry, 1987; COD 9012193). The relaxed volume is 20.5% larger. In the measured cell, the relaxed fractional coordinates put every atom within 0.25 Å of its measured place."], "notes_on_the_results": {"notes": ["Relaxed WSe₂: space group P6_3/mmc, 6 atoms in the primitive cell, 24.27 Å³ per atom, 7.79 g/cm³", "Neighbours: W has 6 Se at 2.55 Å and 6 W at 3.32 Å [WSe₆ trigonal prism]. Se has 3 W at 2.55 Å.", "The strongest bonds, judged by their lengths, form layers, and the shortest contact between those is Se–Se at 4.68 Å.", "Formation energy: −0.561 eV per atom, from bcc W (space group Im-3m) and trigonal Se (space group P3_121).", "Magnetism: no moments survive from a start with parallel spins.", "Band gap (PBE): 1.47 eV, indirect, from K to a point near k = (0.17, 0.17, 0). The least direct gap is 1.53 eV, at K. Here k is in the reciprocal axes of the conventional cell."], "on_the_method": {"caveats": ["Its layers, chains or molecules are all but unbound in this functional, so its volume probably depends on where the relaxation stopped."]}}, "run_times": {"this_calculation": ["PBE single point (6 atoms, 98 k-points, spin-polarised): 8 s on 4 vCPUs (Intel Xeon).", "PBE relaxation, 3 runs (6 atoms): from 11 s (363 k-points, 4 steps) to 17 s (98 k-points, 10 steps) on 4 vCPUs (Intel Xeon), summing to 42 s.", "PBE single point with band energies, 2 runs (6 atoms, 98 k-points): 6 s (bands at 24 k-points) and 9 s (bands at 64 k-points) on 4 vCPUs (Intel Xeon).", "Together these used 4.3 vCPU-minutes."]}}